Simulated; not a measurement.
{"formula": "LaMoBO6", "space_group": "P2_1", "property": "orbital make-up of the electronic states", "method": {"name": "r²SCAN, with Löwdin's projections of the states", "program": "our DFT code", "known_error": "In our tests on 61 crystals, our DFT code and VASP agreed within 0.05 eV on a centre and 1 point on a share nine times in ten, but another choice of orbitals often changes a share by 10 to 60% of itself, and typically moves a centre by 0.1 eV, or by 0.3 for an early metal's d and 0.7 for a metal's p."}, "notes": ["Our DFT code projects the states on free atoms' orbitals, made orthogonal by Löwdin's method, and our own script averages over energy, so counts and shares are approximate.", "A shell's centre is the mean energy of the middle 80% of its filled states, over all its element's atoms, and its marks are the means around their 10% and 90% points. Its count includes its share of the bonds, so a formally empty shell has one too.", "What a shell has below the lowest energy that is counted, as in the 2s bands of N, O and F, is left out, so its count can be short.", "Energies are from the valence-band top, and states are counted down to −12 eV. A shell may have gaps between its marks, so its centre is a mean and needn't be a level. Weight in a distant band can pull a mark far out, and the centre too.", "The shares of the highest filled and the lowest empty state are means over any states that are degenerate with them. Those within 0.3 eV can differ, since a flatter band nearby can outweigh that state.", "The rest of the states lies in shells that aren't named, such as most elements' outer s, or in no orbital, as between the atoms. Most metals' empty p shells aren't projected on, so their neighbours' counts and shares take in part of that weight.", "The d shell of La is wide enough to take in part of the neighbours' states, so its weight in the filled states can be too high.", "The f shell of La is empty in the free atom, so its count is mixed in from other states, and its weight in the filled states depends much on the projection.", "r²SCAN puts the empty f levels of La too low, so their share of the lowest empty states can be too high.", "The remaining notes are on the crystal's structure and ground state.", "In a wide-gap oxide of Ti, V, Nb, Ta, Mo or W, the gap in r²SCAN is typically 0 to 15% below the measured edge of absorption, by our tests."], "values": {"filled_shells": {"La 5d": {"electrons_per_atom": 1.0, "centre_eV": -2.66, "lower_mark_eV": -4.6, "upper_mark_eV": -0.9}, "La 4f": {"electrons_per_atom": 0.2, "centre_eV": -1.66, "lower_mark_eV": -3.9, "upper_mark_eV": -0.4}, "Mo 4d": {"electrons_per_atom": 3.4, "centre_eV": -3.59, "lower_mark_eV": -4.5, "upper_mark_eV": -2.4}, "B 2p": {"electrons_per_atom": 1.1, "centre_eV": -5.06, "lower_mark_eV": -7.9, "upper_mark_eV": -2.3}, "O 2p": {"electrons_per_atom": 4.8, "centre_eV": -2.11, "lower_mark_eV": -5.0, "upper_mark_eV": -0.4}}, "shares_within_0.3_eV_of_the_valence_band_top_percent": {"O 2p": 97, "La 5d": 1, "La 4f": 1, "the rest": 2}, "shares_within_0.3_eV_of_the_conduction_band_bottom_percent": {"Mo 4d": 56, "O 2p": 31, "La 5d": 5, "La 4f": 3, "the rest": 4}, "shares_of_the_highest_filled_state_percent": {"O 2p": 98, "the rest": 1}, "shares_of_the_lowest_empty_state_percent": {"Mo 4d": 58, "O 2p": 29, "La 5d": 8, "La 4f": 2, "B 2p": 1, "the rest": 2}}, "structure": {"cell": {"a": 10.304, "b": 4.17, "c": 16.351, "beta": 98.59}, "sites": [["La", "2a", 0.0119, 0, 0.3132], ["La", "2a", 0.3222, 0.5372, 0.0199], ["La", "2a", 0.3451, 0.0624, 0.6469], ["Mo", "2a", 0.0252, 0.0883, 0.8802], ["Mo", "2a", 0.3079, 0.4696, 0.4541], ["Mo", "2a", 0.3597, 0.1133, 0.213], ["B", "2a", 0.0367, 0.9458, 0.539], ["B", "2a", 0.2958, 0.6166, 0.7942], ["B", "2a", 0.3691, 0.1163, 0.8722], ["O", "2a", 0.003, 0.6215, 0.5326], ["O", "2a", 0.0123, 1.0011, 0.77], ["O", "2a", 0.0314, 0.506, 0.8706], ["O", "2a", 0.1056, 0.0492, 0.6093], ["O", "2a", 0.114, 0.5036, 0.0735], ["O", "2a", 0.1559, 0.5548, 0.3898], ["O", "2a", 0.177, 0.999, 0.9442], ["O", "2a", 0.221, 0.0313, 0.2597], ["O", "2a", 0.2271, 0.5123, 0.724], ["O", "2a", 0.3016, 0.0518, 0.4641], ["O", "2a", 0.3209, 0.56, 0.564], ["O", "2a", 0.3288, 0.9409, 0.8008], ["O", "2a", 0.3357, 0.4407, 0.8657], ["O", "2a", 0.3471, 0.0254, 0.1029], ["O", "2a", 0.3667, 0.5315, 0.2035], ["O", "2a", 0.4381, 0.0162, 0.9428], ["O", "2a", 0.4465, 0.5501, 0.4071], ["O", "2a", 0.4886, 0.5257, 0.7226]], "relaxed_in": "r²SCAN", "starting_structure": "a measured one from the Crystallography Open Database"}, "ground_state": {"method": "r²SCAN", "program": "our DFT code", "energy_above_hull_meV_per_atom": 1, "magnetic_order": "none"}, "run_times": {"this_property": ["Our DFT code, r²SCAN single point with density of states (54 atoms, 54 k-points, 312-point k-mesh for the density of states): 7.7 min on 16 vCPUs (AMD EPYC)."]}}